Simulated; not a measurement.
{"formula": "C6H10N4O4", "space_group": "P-1", "property": "spin–orbit splittings at the band edges", "method": {"name": "r²SCAN with spin–orbit coupling", "program": "dft", "known_error": "In our tests on 11 semiconductors with no atom heavier than tellurium, r²SCAN's split-off energies were typically 5% under the measured ones (in Carrier and Wei, arXiv:cond-mat/0403409), while its gaps are usually too narrow, and its spin splittings have had only one test against measurement (Sakano et al., arXiv:1205.3005)."}, "notes": ["The bands, and so the gap, were made self-consistent with spin–orbit coupling, with no atom moved.", "The crystal has an inversion, which with time reversal keeps every level twofold, so no band's spins are split.", "Coordinates of k are in the reciprocal axes of the conventional cell.", "The remaining notes are on the crystal's structure and ground state.", "In a crystal of molecules, the gap in r²SCAN+rVV10 was typically 35 to 45% narrower than by G₀W₀ in our tests."], "caution": "The crystal's structure or ground state is in some doubt; see the notes after the results.", "values": {"r²SCAN_gap_without_the_coupling_eV": 4.06, "r²SCAN_gap_with_the_coupling_eV": 4.06, "valence_top_at": "near k = (0.25, 0.42, 0.33)", "conduction_bottom_at": "Γ", "valence_spin_splitting_meV": 0, "valence_spin_splitting_coefficient_α_eV_Å": 0, "conduction_spin_splitting_meV": 0, "conduction_spin_splitting_coefficient_α_eV_Å": 0}, "structure": {"cell": {"a": 6.312, "b": 7.352, "c": 10.438, "alpha": 74.04, "beta": 87.91, "gamma": 67.26}, "sites": [["C", "2i", 0.0397, 0.2876, 0.0974], ["C", "2i", 0.1753, 0.1319, 0.9159], ["C", "2i", 0.232, 0.6849, 0.0739], ["C", "2i", 0.2768, 0.294, 0.4916], ["C", "2i", 0.3497, 0.7755, 0.6138], ["C", "2i", 0.3685, 0.7972, 0.3785], ["H", "2i", 0.086, 0.8199, 0.2239], ["H", "2i", 0.1702, 0.8791, 0.5868], ["H", "2i", 0.1963, 0.4519, 0.4277], ["H", "2i", 0.2095, 0.2835, 0.5897], ["H", "2i", 0.2344, 0.1946, 0.4458], ["H", "2i", 0.3166, 0.5583, 0.9182], ["H", "2i", 0.3789, 0.1136, 0.0716], ["H", "2i", 0.3588, 0.6223, 0.6679], ["H", "2i", 0.4284, 0.8296, 0.6787], ["H", "2i", 0.4808, 0.7842, 0.2959], ["O", "2i", 0.0791, 0.3303, 0.196], ["O", "2i", 0.1592, 0.8359, 0.3622], ["O", "2i", 0.3339, 0.0308, 0.8605], ["O", "2i", 0.4308, 0.6253, 0.1205], ["N", "2i", 0.0489, 0.7955, 0.1327], ["N", "2i", 0.1799, 0.6498, 0.9592], ["N", "2i", 0.211, 0.1751, 0.0309], ["N", "2i", 0.4748, 0.7684, 0.4942]], "relaxed_in": "r²SCAN+rVV10", "starting_structure": "a measured one from the Crystallography Open Database"}, "ground_state": {"method": "r²SCAN+rVV10", "program": "dft", "energy_above_hull_meV_per_atom": 109, "magnetic_order": "none"}, "notes_on_the_results": {"notes": ["Without the coupling, neither edge is a threefold level that lies clear of the other bands, so no split-off energy is given.", "The remaining notes are on the crystal's structure and ground state.", "Its volume ends 6% smaller than in the measured structure from which it began. The calculation leaves out thermal and zero-point expansion.", "Learned potentials relaxed some other structures of this formula and put them higher, and DFT didn't calculate them, so one may still be lower."]}, "run_times": {"this_property": ["r²SCAN single point, 2 runs (48 atoms): 8 s (24 k-points) and 21 s (100 k-points) on 16 vCPUs (Intel Xeon).", "r²SCAN single point with band energies, 3 runs (48 atoms, 24 k-points): from 8 s (bands at 15 k-points) to 11 s (bands at 44 k-points) on 16 vCPUs, summing to 29 s.", "r²SCAN+SOC single point with band energies (48 atoms, 24 k-points, with a search for the band edges over many further k-points): 22 s on 16 vCPUs (Intel Xeon).", "Together these used 21 vCPU-minutes."]}}